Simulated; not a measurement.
{"formula": "PuMo6Se8", "space_group": "R-3", "property": "Bader charges", "method": {"name": "r²SCAN, with Bader's analysis of the density", "program": "our DFT code", "known_error": "In our tests on over 100 crystals, our DFT code's and VASP's mean charges of an element differed by 0.01 e in the median, and by about 0.3 e at most, in perchlorates, where our DFT code's match a calculation with all the electrons."}, "notes": ["Sites are numbered by element in the order of the structure's list, and are given only where an element's atoms differ by 0.05 e or more.", "A Bader charge is not an oxidation state: in a salt it's usually smaller, and in an alloy it also counts how the atoms share the space.", "Our own script averages the atoms' charges, and gives any maximum of the density on a bond between two like atoms of a non-metal or metalloid to those atoms.", "Electrons between the atoms, as in an electride, count as an atom's unless the density has a maximum there.", "The values leave out spin–orbit coupling.", "The remaining notes are on the crystal's structure and ground state.", "A partly filled 5f shell has several states in r²SCAN, and a calculation can end in one that is up to 0.1 eV per atom above the lowest, with another gap and another ranking of the magnetic orders. In our tests, r²SCAN's volumes for metals with moments on plutonium ran from 6% too small to 10% too large.", "The ground state's moments on plutonium are the spins alone, without the orbital moments that spin–orbit coupling brings. The real moments on plutonium, and their order, may be quite different, and in many such metals they vanish.", "DFT can miss strong correlation in the 5f bands of plutonium, so the real states at the Fermi level may be quite different.", "r²SCAN can give a metal moments that are too large, or that the real one lacks, and can choose the wrong order."], "caution": "The crystal's structure or ground state is in some doubt; see the notes after the results.", "values": {"mean_charges_e": {"Pu": 1.75, "Mo": 0.82, "Se": -0.83}, "charges_of_unlike_sites_e": {"Se1": -0.78, "Se2": -0.85}, "mean_basin_volumes_Å3": {"Pu": 22.1, "Mo": 14.2, "Se": 25.6}}, "structure": {"cell": {"a": 9.506, "c": 11.979}, "sites": [["Pu", "3a", 0, 0, 0], ["Mo", "18f", 0.0164, 0.169, 0.4075], ["Se", "6c", 0, 0, 0.2408], ["Se", "18f", 0.0042, 0.6284, 0.7496]], "relaxed_in": "r²SCAN", "starting_structure": "a calculated one from the Materials Project"}, "ground_state": {"method": "r²SCAN", "program": "our DFT code", "energy_above_hull_meV_per_atom": 0, "magnetic_order": "antiferromagnetic", "kind_of_order_is_decided_in_this_method": false}, "notes_on_the_results": {"notes": ["The remaining notes are on the crystal's structure and ground state.", "The magnetic order is undecided, since the lowest states are too close to rank with confidence.", "In its magnetic order, a distortion strains the crystal by up to 0.3% and shifts atoms by up to 0.02 Å, which is averaged out in the structure that is given."]}, "run_times": {"this_property": ["Our DFT code, r²SCAN single point with Bader charges (30 atoms, 144 k-points, spin-polarised): 18 min on 32 vCPUs (Intel Xeon)."]}}